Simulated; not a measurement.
{"formula": "ZrSbH", "space_group": "P-6m2", "property": "Mössbauer parameters", "of": {"nucleus": "121Sb"}, "method": {"name": "r²SCAN", "program": "dft", "known_error": "In our tests its isomer shifts missed 16 measured ones by 0.5 mm/s on average, and its quadrupole couplings missed 83 measured ones of various elements, three of them Sb's, by 10% in the median."}, "notes": ["The parameters are for atoms at rest. Velocities are for the γ ray of 37.13 keV. The coupling is eQVzz, for the ground level's tabulated quadrupole moment Q of −543 mb (Stone, IAEA, INDC(NDS)-0833, 2021).", "The isomer shift is against InSb, from the density at the nucleus by a straight line that is fitted to the measured shifts of 16 sites. In our tests that line put InSb itself at +0.47 mm/s, and not at zero. How well it ranks similar crystals hasn't been tested.", "Spin–orbit coupling is left out, which can move the gradients at and beside Sb. In our tests it moved some heavy elements' by next to nothing, and Bi's in Bi₂Se₃ by over half."], "caution": "The crystal's structure or ground state is in some doubt; see the notes after the results.", "structure": {"cell": {"a": 3.781, "c": 3.972}, "sites": [["Zr", "1a", 0, 0, 0], ["Sb", "1d", "1/3", "2/3", 0.5], ["H", "1e", "2/3", "1/3", 0]], "relaxed_in": "r²SCAN", "starting_structure": "a calculated one from the Alexandria database"}, "values": {"sites": {"Sb": {"isomer_shift_mm_per_s": 1.37, "quadrupole_coupling_mm_per_s": -0.36, "Vzz_1e21_V_per_m2": 0.82, "asymmetry": 0, "Vzz_axis": "along c"}}}, "ground_state": {"method": "r²SCAN", "program": "dft", "energy_above_hull_meV_per_atom": 0, "magnetic_order": "none"}, "notes_on_the_results": {"notes": ["By Löwdin's projections, Sb's valence shell holds 1.53 s and 3.66 p electrons, of which the p orbital along the axis of Vzz holds 1.22 electrons, and the two across it 1.22 each on average. These counts move charge from anions to cations, so they compare only between sites with like neighbours, and to about 0.03 electron. In our tests an imbalance of under 0.2 electron followed the gradient poorly. In a few test crystals an s electron was worth about −19 mm/s of shift, and a p electron +1.", "The remaining notes are on the crystal's structure and ground state.", "The ground state's bands, in r²SCAN, touch or overlap only slightly, and that functional can close a real gap."]}, "run_times": {"this_property": ["r²SCAN single point with electric field gradients (3 atoms, 25,200 k-points): 14 s on 16 vCPUs (Intel Xeon).", "r²SCAN single point with electric field gradients (3 atoms, 10,164 k-points): 9 s on 4 vCPUs (AMD EPYC).", "r²SCAN single point (3 atoms, 5,100 k-points): 6 s on 4 vCPUs (AMD EPYC).", "Together these used 4.7 vCPU-minutes."]}}